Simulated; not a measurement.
{"formula": "NpHO", "space_group": "R-3m", "property": "magnetic ordering temperature, exchange couplings and magnons", "method": {"name": "r²SCAN fit to collinear orders' energies, with a classical Monte Carlo", "program": "The DFT code and UppASD 6.0.2", "known_error": "Our tests had too few crystals with such spins to give its error."}, "notes": ["These values belong to the calculated collinear order, which may well not be the real one, and another order would have others.", "The couplings are from the energies of collinear orders, with the relaxed crystal held. 21 runs were made, in cells of up to 24 atoms. The k-meshes have 60 to 256 points. The order's distortion, which is averaged out of the structure, is left out of these runs too. It lowers the calculated order, so the model can understate that order's stability and its ordering temperature.", "The Curie–Weiss temperature is much rougher than an ordering temperature, and can have the wrong sign where couplings compete.", "With the same couplings, quantum spins S would have mean-field and Curie–Weiss temperatures (S + 1)/S times as large as these classical ones.", "The remaining notes are on the crystal's structure and ground state.", "A partly filled 5f shell has several states in r²SCAN, and a calculation can end in one that is up to 0.1 eV per atom above the lowest, with another gap and another ranking of the magnetic orders.", "The ground state's moments on neptunium are the spins alone, without the orbital moments that spin–orbit coupling brings. The real moments on neptunium, and their order, may be quite different, or they may vanish.", "r²SCAN puts the filled 5f levels of neptunium too high and the empty ones too low, so the real gap may be much wider than r²SCAN's.", "With spin–orbit coupling a gap in r²SCAN is usually too narrow, so it needn't be nearer the real one than the gap without.", "r²SCAN can choose the wrong magnetic order, or give one to a crystal that really has none."], "caution": "The crystal's structure or ground state is in some doubt; see the notes after the results.", "values": {"neel_temperature_K": null}, "structure": {"cell": {"a": 3.898, "c": 19.152}, "sites": [["Np", "6c", 0, 0, 0.2458], ["O", "6c", 0, 0, 0.1207], ["H", "6c", 0, 0, 0.3697]], "relaxed_in": "r²SCAN", "starting_structure": "a calculated one, made by putting other elements into a structure from the Materials Project or the Crystallography Open Database and relaxing it with the learned potential PET-OMat"}, "ground_state": {"method": "r²SCAN", "program": "dft", "energy_above_hull_meV_per_atom": 0, "magnetic_order": "antiferromagnetic"}, "notes_on_the_results": {"notes": ["Because of the f moments of Np, none of the figures below is given as a value.", "They are fitted to E = −Σ J e·e over pairs of unit vectors, so a positive J favours parallel spins. There are 9 couplings, out to 6.8 Å, which take in those of longer bonds. Of the couplings, 4 are too small to tell from none, and taken as none. The fit misses the energies by 13 meV per spin, where those energies span 310 meV per spin. With only 7 of the couplings it misses by 16, so the others may be standing in for something else, and the results are rough. The spins are Np 4.0 μB, by the orders' net moments. Spin–orbit coupling is left out, and the functional describes the f moments of Np badly, so what follows may be far from the truth.", "The chief couplings in meV, each with the first atom's number of such neighbours and how their spins lie: Np–Np +46.2 (3 at 3.78 Å, 33% opposed), −32.6 (6 at 3.90 Å, 67% opposed), +22.0 (3 at 5.43 Å, opposed), +12.1 (6 at 6.68 Å, 33% opposed), −4.0 (6 at 6.83 Å, 33% opposed).", "All of one atom's couplings add up to: Np +61.6 meV. In such a sum each counts as positive where it favours this order. In the model, parallel spins lie 1.9 meV per spin above this order, with the structure held.", "Cooled in UppASD, the model ends in another collinear order, 22 meV per spin below this order. That gain is 41.5% of the cooled state's energy. In that state the Np–Np pairs at 3.90 Å that are opposed in this order have a mean cosine of +1.00, and the Np–Np pairs at 5.43 Å that are opposed in this order have a mean cosine of +1.00. The gain is under twice what the fit misses its own energies by, so it doesn't show which state is really lower.", "In a classical Monte Carlo (UppASD) the cooled state orders at 173 K, against 408 K in mean field. That state isn't the collinear order that was calculated. The Curie–Weiss temperature is +224 K for these classical spins.", "The remaining notes are on the crystal's structure and ground state.", "In its magnetic order, a distortion strains the crystal by up to 0.6% and shifts atoms by up to 0.05 Å, which is averaged out in the structure that is given."]}, "run_times": {"this_property": ["r²SCAN single point, 11 runs (spin-polarised): from 42 s (6 atoms, 256 k-points) to 2.5 min (12 atoms, 120 k-points) on 4 vCPUs (Intel Xeon), summing to 16 min.", "r²SCAN single point, 9 runs (24 atoms, spin-polarised): from 44 s (81 k-points) to 3.1 min (60 k-points) on 16 vCPUs, summing to 14 min.", "UppASD, classical Heisenberg Monte Carlo temperature scan with the model's ground state (4 spins and 48 couplings per cell, supercells of some thousands of spins): 30 s on 16 vCPUs (AMD EPYC).", "Together these used 4.8 vCPU-hours."]}}